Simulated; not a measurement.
{"subject": "Diffusion of Cu in place of Ru, with one Ru vacancy, along the coincidence interface of RuAl(110) with O-terminated α-quartz SiO2(0001)", "series": ["Vacancies, alone or with a guest, diffusing along the coincidence interface of RuAl(110) with O-terminated α-quartz SiO2(0001), in which the moving element changes", "Diffusion of Cu in place of Ru, with one Ru vacancy, along interfaces of RuAl (CsCl type), in which the liner or cap changes"], "method": "Plane-wave PAW r²SCAN, at a cutoff of 540 eV, with no spin–orbit coupling, zero-point energy, tunnelling or entropy. The periodic cell has 234 sites and one defect, 8.4 Å from its images. Its size is fixed, as are the atoms at its second interface, 13.8 Å away through the RuAl and 10.7 Å on the other side. The perfect crystal's cell has 128 sites, and meshes that are about as dense. The perfect crystal's lowest form was also relaxed in r²SCAN in a cell of 432 sites. That changes its lowest energy by -0.15 eV in r²SCAN, and the segregation energies count from there. PBEsol and RPBE take r²SCAN's change. The perfect crystal's barriers are still the smaller cell's. A learned potential proposed the defect's forms and the hops between them, some of several atoms at once, from 4.5 Å into the RuAl, where heights are negative, to 1.0 Å beyond the interface. The guest wasn't tried on the sites of the SiO2 or inside that, where it may lie lower. An optimiser of ours then relaxed on r²SCAN's forces the forms that might be lowest, and the forms and saddles of the lowest routes, aiming at 0.03 eV/Å, on 3 k-points and with a Gaussian smearing of 0.25 eV. Those runs had no spin. It passed by those of the host's hops that the potential, corrected by the case's DFT results, put about 0.3 eV or more under their route's top. For some lesser hop it found only a path that stays under the route's top, and no saddle. Hops in which atoms pass from site to site in a ring round the cell, or that take an antisite about half its width from the rest of the defect, were left out. Each relaxed hop was traced from end to end, in steps that move no atom by more than about 1 Å, so a short one may have no points but its ends and its top. No frequencies were calculated. Each energy is a single point on 19 k-points, with a search for lower electronic states, extrapolated from a smearing of 0.15 eV. There the program solves a few k-points and interpolates to the rest, and the search's trials take a coarser mesh. The other methods are such single points on r²SCAN's deciding structures, on 19 k-points, scaled to their own volume of RuAl: PBEsol (510 eV, lengths × 0.9975) and RPBE (510 eV, lengths × 1.0131). Lengths, charges and moments are r²SCAN's. A route is a chain of hops that carries Cu on without end, at least partly along the named direction, and its migration barrier is its highest point over that defect's lowest form. A guest and its vacancy or extra atom travel together, within about half the cell's width, so routes on which they part are left out. Of the host's atoms only Ru was sent from site to site, so forms and routes with antisites weren't sought, though any that turned up count. They could raise or lower the barrier. Each migration barrier counts from the lowest state in its own cell, so where the interface binds the mover it can have a higher one than the crystal and still carry more.", "known_errors": "In random cases without a gap, a second search, twice as hard and on another potential, changed the easiest direction's value by 0.03 eV on average (2% of the mean value), and by over 0.1 eV in 4 of 32, and the other direction's by 0.02 eV on average (1% of the mean value), and by over 0.1 eV in 3 of 32. In tests, mostly of metals' grain boundaries, a new search in a cell of about twice the area changed the easiest direction's value by 0.15 eV on average (8% of the mean value), and by over 0.1 eV in 7 of 12, and the other direction's by 0.13 eV on average (6% of the mean value), and by over 0.1 eV in 3 of 11. One ordered boundary or interface at 0 K isn't a real one, which is more disordered and has many routes. ", "lab_check": "This sort missed its lab check, of activation energies along wires' interfaces. Differences between liners or caps were off by 0.39 eV, or 128% of their measured size. Real liners and caps are often amorphous, and ours are crystals.", "clean_interface": {"method": "r²SCAN", "surface_cells_of_wire_and_partner": [10, 6], "angle_between_their_shortest_lattice_vectors_deg": 0.0, "wire_strain_percent": 0, "partner_principal_strains_percent": [1.1, -1.0], "wire_thickness_A": 13.8, "partner_thickness_A": 10.7, "wire_atoms_in_a_full_layer": 20, "wire_atoms_added_at_the_interface": 12, "wires_outer_layers": [{"atoms": 12, "spacing_from_the_partners_first_layer_A": 1.12}], "pairs_across_the_interface": {"Al-O": {"shortest_A": 1.73, "within_2.24_A": {"pairs_per_nm2": 15.1, "mean_A": 1.89}}, "Al-Si": {"shortest_A": 2.64, "within_2.78_A": {"pairs_per_nm2": 0.8, "mean_A": 2.64}}, "Ru-O": {"shortest_A": 2.17, "within_2.54_A": {"pairs_per_nm2": 1.6, "mean_A": 2.18}}, "Ru-Si": {"shortest_A": 3.04, "within_3.08_A": {"pairs_per_nm2": 0.8, "mean_A": 3.04}}}, "work_of_separation_J_m2": 6.27, "parted_face": "The faces keep the interface's own arrangement or number of atoms, so they aren't both perfect.", "work_of_adhesion_against_a_perfect_face_J_m2": 5.44, "work_of_parting_one_layer_within_the_wire_J_m2": 3.55, "bonds_that_the_partners_bare_face_formed_A": {"O-O": [1.61, 1.61, 1.61, 1.61, 1.61, 1.62]}, "partner": "Every layer of it has distorted, by 0.17 to 1.03 Å.", "doubts": ["Some of these results are doubtful; see the notes after them."], "found_by": "learned potentials' searches over translations and the number of the wire's formula units, with the lowest forms relaxed in r²SCAN. The orientation and termination were chosen, and the interface was kept sharp.", "antisites": "The clean interface already has Ru on sites of the crystal's Al (2.4 to 2.6 Å from the plane). Sites here are named by their atoms in the clean cell. So a guest or vacancy in such an atom's place is really on the other sublattice, and its binding includes that antisite's removal, while the other element in its place restores the crystal's order.", "notes_on_the_results": {"doubts": ["It has an electronic state 0.10 eV a cell below the one in which it was relaxed."]}}, "doubts": ["Some of these results are doubtful; see the notes after them."], "in_the_perfect_crystal": [{"defect": "Cu in place of Ru, with one Ru vacancy", "searched": {"PET-MAD": {"starts": 20, "forms": 6, "paths": 9}, "r²SCAN": {"forms": 6, "paths": 5}}, "forms": [{"form": "A", "Cu": {"neighbours_A": {"Al": [2.61, 2.61, 2.61, 2.61, 2.68, 2.68, 2.68, 2.68], "Ru": [2.89, 2.9, 2.9, 2.9, 2.9]}, "next_atom_beyond_those_A": 4.17, "Voronoi_volume_A3": 14.0, "from_the_nearest_Ru_site_A": 0.07, "Bader_charge_e": -0.76}, "emptiest_Ru_site_before_it_was_emptied": {"neighbours_A": {"Al": [2.58, 2.58, 2.58, 2.58, 2.58, 2.58, 2.58, 2.58], "Ru": [2.98, 2.98, 2.98, 2.98, 2.98, 2.98]}, "next_atom_beyond_those_A": 4.22, "Voronoi_volume_A3": 13.3}, "nearest_atom_to_that_site_now_A": 2.6, "Cu_to_that_A": 3.05, "over_the_lowest_form_eV": {"r²SCAN": 0.0}}, {"form": "B", "Cu": {"neighbours_A": {"Al": [2.64, 2.64, 2.64, 2.64, 2.64, 2.64, 2.64, 2.64], "Ru": [2.93, 2.93, 2.93, 2.93, 2.93, 2.93]}, "next_atom_beyond_those_A": 4.22, "Voronoi_volume_A3": 13.7, "from_the_nearest_Ru_site_A": 0.0, "Bader_charge_e": -0.67}, "emptiest_Ru_site_before_it_was_emptied": {"neighbours_A": {"Al": [2.58, 2.58, 2.58, 2.58, 2.58, 2.58, 2.58, 2.58], "Ru": [2.98, 2.98, 2.98, 2.98, 2.98, 2.98]}, "next_atom_beyond_those_A": 4.22, "Voronoi_volume_A3": 13.3}, "nearest_atom_to_that_site_now_A": 2.58, "Cu_to_that_A": 5.97, "over_the_lowest_form_eV": {"r²SCAN": 0.04}}, {"form": "C", "Cu": {"neighbours_A": {"Al": [2.64, 2.64, 2.64, 2.64, 2.64, 2.64, 2.64, 2.64], "Ru": [2.92, 2.93, 2.93, 2.93, 2.93, 2.93]}, "next_atom_beyond_those_A": 4.22, "Voronoi_volume_A3": 13.7, "from_the_nearest_Ru_site_A": 0.0, "Bader_charge_e": -0.71}, "emptiest_Ru_site_before_it_was_emptied": {"neighbours_A": {"Al": [2.58, 2.58, 2.58, 2.58, 2.58, 2.58, 2.58, 2.58], "Ru": [2.98, 2.98, 2.98, 2.98, 2.98, 2.98]}, "next_atom_beyond_those_A": 4.22, "Voronoi_volume_A3": 13.3}, "nearest_atom_to_that_site_now_A": 2.61, "Cu_to_that_A": 7.31, "over_the_lowest_form_eV": {"r²SCAN": 0.07}}, {"form": "D", "Cu": {"neighbours_A": {"Al": [2.63, 2.63, 2.64, 2.64, 2.64, 2.64, 2.64, 2.64], "Ru": [2.91, 2.91, 2.93, 2.94, 2.94, 2.94]}, "next_atom_beyond_those_A": 4.21, "Voronoi_volume_A3": 13.7, "from_the_nearest_Ru_site_A": 0.01, "Bader_charge_e": -0.7}, "emptiest_Ru_site_before_it_was_emptied": {"neighbours_A": {"Al": [2.58, 2.58, 2.58, 2.58, 2.58, 2.58, 2.58, 2.58], "Ru": [2.98, 2.98, 2.98, 2.98, 2.98, 2.98]}, "next_atom_beyond_those_A": 4.22, "Voronoi_volume_A3": 13.3}, "nearest_atom_to_that_site_now_A": 2.58, "Cu_to_that_A": 4.21, "over_the_lowest_form_eV": {"r²SCAN": 0.08}}], "main_hops": [{"hop": 1, "between_forms": ["A", "A"], "atoms_that_move_A": [["Cu", 3.12]], "Cu_at_the_top": {"neighbours_A": {"Al": [2.37, 2.37, 2.37, 2.37]}, "next_atom_beyond_those_A": 3.28, "Voronoi_volume_A3": 17.9, "Bader_charge_e": -0.85}, "top_over_its_two_ends_eV": {"r²SCAN": [1.79, 1.79]}, "top_over_the_lowest_form_eV": {"r²SCAN": 1.79}}, {"hop": 2, "between_forms": ["one that isn't listed", "D"], "atoms_that_move_A": [["Ru", 2.99]], "Ru_at_the_top": {"neighbours_A": {"Al": [2.38, 2.38, 2.38, 2.38]}, "next_atom_beyond_those_A": 3.29, "Voronoi_volume_A3": 17.6, "Bader_charge_e": -1.58}, "top_over_the_lowest_form_eV": {"r²SCAN": 2.25}}, {"hop": 3, "between_forms": ["A", "D"], "atoms_that_move_A": [["Ru", 2.94]], "Ru_at_the_top": {"neighbours_A": {"Al": [2.37, 2.37, 2.39, 2.39]}, "next_atom_beyond_those_A": 3.24, "Voronoi_volume_A3": 17.7, "Bader_charge_e": -1.61}, "top_over_its_two_ends_eV": {"r²SCAN": [2.27, 2.19]}, "top_over_the_lowest_form_eV": {"r²SCAN": 2.27}}], "lowest_route_in_any_direction": {"hops_in_a_repeat": 7, "repeat_A": 2.98, "highest_hop": 3, "migration_barrier_eV": {"r²SCAN": 2.27, "PBEsol": 2.35, "RPBE": 2.11}}}], "at_the_interface": [{"defect": "Cu in place of Ru, with one Ru vacancy", "searched": {"PET-MAD": {"starts": 210, "forms": 226, "paths": 334}, "r²SCAN": {"forms": 16, "paths": 11, "further_tops_looked_at": 14}}, "forms": [{"form": "A", "Cu": {"height_A": -0.72, "neighbours_A": {"O": [2.03]}, "next_atom_beyond_those_A": 2.51, "Voronoi_volume_A3": 17.1, "from_the_nearest_Ru_site_A": 0.47, "Bader_charge_e": 0.04, "moment_muB": 0.01}, "emptiest_Ru_site_before_it_was_emptied": {"height_A": -0.78, "neighbours_A": {"O": [2.19], "Ru": [2.45, 2.63, 2.88], "Al": [2.49, 2.5, 2.59, 2.71, 2.84]}, "next_atom_beyond_those_A": 3.17, "Voronoi_volume_A3": 14.9}, "nearest_atom_to_that_site_now_A": 1.73, "Cu_to_that_A": 4.78, "host_atoms_well_off_their_sites": 2, "over_the_lowest_form_eV": {"r²SCAN": 0.0}}, {"form": "B", "Cu": {"height_A": -0.72, "neighbours_A": {"O": [2.03]}, "next_atom_beyond_those_A": 2.51, "Voronoi_volume_A3": 17.1, "from_the_nearest_Ru_site_A": 0.46, "Bader_charge_e": 0.04, "moment_muB": 0.01}, "emptiest_Ru_site_before_it_was_emptied": {"height_A": -0.78, "neighbours_A": {"O": [2.19], "Ru": [2.45, 2.63, 2.88], "Al": [2.49, 2.5, 2.59, 2.71, 2.84]}, "next_atom_beyond_those_A": 3.17, "Voronoi_volume_A3": 14.9}, "nearest_atom_to_that_site_now_A": 1.73, "Cu_to_that_A": 4.78, "over_the_lowest_form_eV": {"r²SCAN": 0.07}}, {"form": "C", "Cu": {"height_A": -2.42, "neighbours_A": {"Ru": [2.53, 2.57, 2.58, 2.62, 2.63, 2.68, 2.8], "Al": [2.76, 2.82, 3.06, 3.1, 3.27], "O": [3.21]}, "next_atom_beyond_those_A": 3.63, "Voronoi_volume_A3": 15.5, "from_the_nearest_Ru_site_A": 0.18, "Bader_charge_e": -0.01, "moment_muB": 0.05}, "emptiest_Ru_site_before_it_was_emptied": {"height_A": -0.78, "neighbours_A": {"O": [2.19], "Ru": [2.45, 2.63, 2.88], "Al": [2.49, 2.5, 2.59, 2.71, 2.84]}, "next_atom_beyond_those_A": 3.17, "Voronoi_volume_A3": 14.9}, "nearest_atom_to_that_site_now_A": 2.1, "Cu_to_that_A": 2.29, "over_the_lowest_form_eV": {"r²SCAN": 1.0}}, {"form": "D", "Cu": {"height_A": -0.74, "neighbours_A": {"O": [2.02]}, "next_atom_beyond_those_A": 2.49, "Voronoi_volume_A3": 15.5, "from_the_nearest_Ru_site_A": 0.13, "Bader_charge_e": -0.05, "moment_muB": -0.0}, "emptiest_Ru_site_before_it_was_emptied": {"height_A": -2.57, "neighbours_A": {"Al": [2.47, 2.58, 2.59, 2.63, 2.65], "Ru": [2.54, 2.56, 2.76, 2.83, 2.88, 2.89, 3.06]}, "next_atom_beyond_those_A": 3.16, "Voronoi_volume_A3": 13.5}, "nearest_atom_to_that_site_now_A": 1.73, "Cu_to_that_A": 4.2, "host_atoms_well_off_their_sites": 1, "over_the_lowest_form_eV": {"r²SCAN": 1.96}}], "main_hops": [{"hop": 1, "between_forms": ["B", "one that isn't listed"], "atoms_that_move_A": [["Ru", 2.92], ["Al", 0.87], ["Al", 0.85]], "Ru_at_the_top": {"height_A": -1.48, "neighbours_A": {"Ru": [2.25], "O": [2.34], "Al": [2.41, 2.5, 2.51]}, "next_atom_beyond_those_A": 2.9, "Voronoi_volume_A3": 16.4, "Bader_charge_e": -1.07, "moment_muB": -0.02}, "top_over_the_lowest_form_eV": {"r²SCAN": 3.14}}, {"hop": 2, "between_forms": ["C", "D"], "atoms_that_move_A": [["Ru", 2.61], ["Cu", 2.38]], "Cu_at_the_top": {"height_A": -1.14, "neighbours_A": {"O": [2.11], "Ru": [2.45, 2.52, 2.54], "Al": [2.48, 2.61, 2.76]}, "next_atom_beyond_those_A": 3.15, "Voronoi_volume_A3": 15.8, "Bader_charge_e": -0.04, "moment_muB": 0.0}, "top_over_its_two_ends_eV": {"r²SCAN": [2.23, 1.27]}, "top_over_the_lowest_form_eV": {"r²SCAN": 3.23}}], "lowest_route_along_[001]": "None was finished.", "lowest_route_along_[1-10]": {"hops_in_a_repeat": 12, "repeat_A": {"[001]": 0.0, "[1-10]": 8.44}, "highest_hop": 2, "migration_barrier_eV": {"r²SCAN": 3.23, "PBEsol": 3.21, "RPBE": 3.08}}}], "result": {"in the perfect crystal": {"migration_barrier_eV": {"r²SCAN": 2.27, "PBEsol": 2.35, "RPBE": 2.11}}, "along [1-10]": {"migration_barrier_eV": {"r²SCAN": 3.23, "PBEsol": 3.21, "RPBE": 3.08}}, "segregation_energy_eV_negative_if_bound": {"r²SCAN": -3.56, "PBEsol": -3.65, "RPBE": -3.58}, "easiest_top_over_the_lowest_state_in_the_perfect_crystal_eV": {"r²SCAN": -0.34, "PBEsol": -0.44, "RPBE": -0.5}, "easiest_direction_less_the_perfect_crystal_eV": {"r²SCAN": 0.95, "PBEsol": 0.86, "RPBE": 0.97}, "agreement": "The methods agree on the sign. In r²SCAN, PBEsol and RPBE the migration barrier is higher along the interface. They span 0.11 eV, or 11% of the largest.", "with_the_segregation_energy_counted": {"about": "That difference plus the segregation energy is the change in the activation energy of the flux that this defect carries, while it's dilute and in equilibrium with the perfect crystal. A strongly bound one soon fills its sites, and then gains less. Another defect may carry more.", "easiest_direction_less_the_perfect_crystal_eV": {"r²SCAN": -2.61, "PBEsol": -2.79, "RPBE": -2.61}, "agreement": "The methods agree on the sign. In r²SCAN, PBEsol and RPBE that flux has a lower activation energy along the interface. They span 0.18 eV, or 6% of the largest."}, "log10_rates": {"about": "The common logarithm of (kT/h) exp(−E/kT), per second, with that migration barrier as E. The prefactor is assumed, and entropies and correlation are left out, so it may be off by a few powers of ten. It's for a defect that is already there.", "at_100_C": {"easiest direction": {"r²SCAN": -30.7, "PBEsol": -30.5, "RPBE": -28.7, "spread": 2.0}, "perfect crystal": {"r²SCAN": -17.8, "PBEsol": -18.8, "RPBE": -15.6, "spread": 3.2}}, "at_400_C": {"easiest direction": {"r²SCAN": -11.0, "PBEsol": -10.9, "RPBE": -9.9, "spread": 1.1}, "perfect crystal": {"r²SCAN": -3.8, "PBEsol": -4.4, "RPBE": -2.7, "spread": 1.7}}}}, "structures": {"of": "Cu in place of Ru, with one Ru vacancy, at the interface, relaxed in r²SCAN", "cell_A": [[0.0, 8.4365, 0.0], [-14.9137, 0.0, 0.0], [-0.4803, -0.4658, 24.4985]], "interface_at_z_A": 12.25, "symbols": "Al Al Al Al Al Al Al Al Al Al Si Si Si Si Si Si O O O O O O O O O O O O Ru Ru Ru Ru Ru Ru Ru Ru Ru Ru Al Al Al Al Al Al Al Al Al Al Al Al Al Al Al Al Al Al Al Al Al Al Al Al Al Al Al Al Al Al Al Al Al Al Al Al Al Al Al Al Al Al Al Al Al Al Al Al Al Al O O O O O O O O O O O O Si Si Si Si Si Si O O O O O O O O O O O O Si Si Si Si Si Si O O O O O O O O O O O O Si Si Si Si Si Si O O O O O O O O O O O O Si Si Si Si Si Si O O O O O O O O O O O O Al Al Al Al Al Al Ru Ru Ru Ru Ru Ru Ru Ru Ru Ru Ru Ru Ru Ru Ru Ru Ru Ru Ru Ru Ru Ru Ru Ru Ru Ru Ru Ru Ru Ru Ru Ru Ru Ru Ru Ru Ru Ru Ru Ru Ru Ru Ru Ru Ru Ru Ru Ru Ru Ru Ru Ru Ru Ru Cu", "lowest_form_A": [[3.82, -7.45, 23.64], [3.66, -2.78, 23.63], [6.61, -6.88, 23.72], [6.68, -3.21, 23.64], [9.74, -7.26, 23.38], [9.58, -2.79, 23.76], [12.68, -7.21, 23.81], [12.56, -3.02, 23.34], [0.52, -7.18, 23.4], [0.78, -3.08, 23.68], [0.29, -2.57, 21.15], [5.18, -2.75, 21.06], [10.23, -2.83, 21.06], [2.67, -6.99, 21.08], [7.71, -7.05, 21.05], [12.63, -6.87, 21.21], [1.59, -2.43, 22.08], [6.38, -2.33, 22.07], [11.56, -2.48, 21.91], [3.97, -6.7, 22.0], [8.97, -6.5, 21.9], [13.91, -6.81, 22.22], [4.13, -3.53, 22.04], [9.16, -3.43, 22.13], [14.15, -3.05, 22.34], [6.81, -7.83, 22.19], [11.47, -7.27, 22.32], [1.57, -7.72, 22.04], [2.06, -0.82, 23.58], [2.19, -5.2, 23.88], [5.43, -0.89, 23.56], [4.87, -5.05, 23.5], [8.08, -0.75, 23.67], [8.36, -5.07, 23.51], [11.22, -0.86, 23.61], [11.17, -5.09, 23.8], [14.09, -0.95, 23.8], [14.11, -5.05, 23.71], [4.28, -4.56, 1.31], [4.17, -0.38, 1.16], [7.15, -4.59, 1.16], [7.14, -0.37, 1.25], [10.08, -4.56, 1.24], [10.16, -0.38, 1.2], [13.18, -4.61, 1.29], [13.05, -0.33, 1.28], [1.09, -4.54, 1.32], [1.26, -0.37, 1.26], [4.19, -2.49, 3.32], [4.16, -6.69, 3.32], [7.13, -2.47, 3.31], [7.18, -6.71, 3.29], [10.16, -2.48, 3.28], [10.11, -6.69, 3.31], [13.12, -2.47, 3.32], [13.13, -6.7, 3.31], [1.19, -2.48, 3.32], [1.22, -6.71, 3.34], [4.23, -0.38, 5.4], [4.12, -4.61, 5.4], [7.15, -0.37, 5.4], [7.23, -4.59, 5.38], [10.15, -0.35, 5.44], [10.14, -4.57, 5.38], [13.14, -0.36, 5.38], [13.11, -4.58, 5.45], [1.15, -0.39, 5.38], [1.23, -4.6, 5.45], [4.12, -6.71, 7.55], [4.22, -2.51, 7.57], [7.21, -6.71, 7.53], [7.17, -2.42, 7.52], [10.17, -6.66, 7.55], [10.15, -2.42, 7.52], [13.11, -6.65, 7.52], [13.14, -2.46, 7.56], [1.22, -6.67, 7.61], [1.15, -2.52, 7.56], [4.55, -6.96, 11.84], [4.14, -1.61, 11.59], [7.14, -5.89, 11.53], [10.13, -1.76, 11.51], [10.15, -4.54, 9.68], [10.19, -0.21, 9.42], [13.09, -4.46, 9.47], [13.13, -0.35, 9.69], [1.06, -4.54, 9.68], [7.27, -0.25, 9.72], [1.38, -3.74, 12.83], [7.31, -4.32, 12.64], [12.61, -4.47, 12.65], [4.61, -8.53, 12.78], [9.87, -8.72, 12.62], [0.43, -0.39, 12.76], [2.9, -1.77, 12.98], [7.79, -1.75, 13.23], [13.12, -1.8, 13.16], [5.75, -6.12, 12.97], [10.4, -5.94, 13.12], [0.03, -6.02, 13.0], [3.66, -0.72, 13.97], [8.8, -0.67, 13.84], [14.09, -0.72, 13.81], [6.37, -4.89, 13.85], [11.4, -4.88, 13.74], [0.85, -4.86, 13.86], [-0.09, -4.05, 14.9], [5.29, -3.83, 14.41], [10.62, -3.55, 14.26], [2.65, -8.1, 14.61], [8.02, -7.8, 14.36], [13.21, -7.87, 14.3], [4.59, -1.4, 15.09], [9.7, -1.25, 15.06], [-0.11, -1.35, 15.12], [7.28, -5.41, 15.07], [12.18, -5.52, 15.0], [2.04, -5.6, 14.73], [0.22, -2.76, 15.82], [5.22, -2.78, 15.66], [10.32, -2.64, 15.58], [2.59, -6.84, 15.62], [7.78, -6.84, 15.64], [12.77, -6.92, 15.54], [1.79, -2.71, 16.23], [6.69, -2.58, 16.27], [11.71, -2.41, 16.38], [4.09, -6.61, 16.18], [9.15, -6.67, 16.46], [14.08, -6.56, 16.4], [4.24, -3.34, 16.82], [9.23, -3.32, 16.58], [14.23, -2.93, 17.13], [6.6, -7.41, 16.59], [11.66, -7.58, 16.51], [1.64, -7.22, 16.86], [2.79, -3.04, 17.45], [7.82, -3.06, 17.35], [12.69, -2.85, 17.58], [5.17, -7.12, 17.3], [10.33, -7.28, 17.38], [0.18, -7.06, 17.54], [2.27, -4.35, 18.23], [7.38, -4.44, 18.08], [12.29, -4.31, 18.11], [4.73, -8.5, 18.01], [9.87, -8.67, 18.04], [14.57, -8.46, 18.16], [2.83, -1.79, 18.48], [7.94, -1.9, 18.47], [12.65, -1.77, 18.78], [5.28, -5.95, 18.41], [10.6, -6.23, 18.58], [0.25, -5.97, 18.72], [3.79, -0.69, 19.17], [8.88, -0.81, 19.18], [13.67, -0.65, 19.35], [6.31, -4.97, 19.18], [11.38, -4.99, 19.25], [1.26, -4.89, 19.38], [0.4, -3.69, 20.0], [5.55, -3.71, 19.82], [10.37, -3.89, 19.84], [2.92, -7.93, 19.8], [8.01, -8.05, 19.81], [12.75, -7.97, 20.06], [4.62, -1.4, 20.36], [9.72, -1.46, 20.39], [-0.24, -1.22, 20.47], [7.0, -5.77, 20.38], [12.31, -5.47, 20.49], [2.1, -5.57, 20.56], [13.42, -5.87, 11.74], [10.1, -6.97, 11.73], [0.89, -7.25, 11.83], [12.97, -2.77, 11.72], [7.34, -2.66, 11.78], [1.28, -2.13, 11.9], [2.67, -6.62, 1.06], [2.7, -2.51, 1.18], [5.65, -6.71, 1.18], [5.67, -2.48, 1.14], [8.68, -6.72, 1.1], [8.61, -2.47, 1.18], [11.58, -6.67, 1.19], [11.68, -2.52, 1.12], [14.67, -6.73, 1.2], [14.57, -2.42, 1.15], [2.68, -4.59, 3.33], [2.71, -0.38, 3.31], [5.69, -4.61, 3.33], [5.66, -0.36, 3.3], [8.64, -4.58, 3.28], [8.66, -0.38, 3.31], [11.63, -4.59, 3.31], [11.61, -0.36, 3.32], [14.61, -4.59, 3.37], [14.62, -0.37, 3.3], [2.69, -2.48, 5.47], [2.67, -6.75, 5.48], [5.67, -2.52, 5.47], [5.67, -6.69, 5.46], [8.66, -2.46, 5.41], [8.66, -6.69, 5.42], [11.63, -2.46, 5.42], [11.63, -6.68, 5.41], [14.61, -2.48, 5.44], [14.62, -6.69, 5.46], [2.66, -0.46, 7.5], [2.73, -4.6, 7.68], [5.65, -0.37, 7.63], [5.68, -4.64, 7.46], [8.63, -0.33, 7.52], [8.64, -4.55, 7.55], [11.71, -0.34, 7.49], [11.58, -4.54, 7.52], [14.65, -0.35, 7.59], [14.64, -4.58, 7.54], [2.71, -6.51, 10.19], [2.67, -2.46, 9.68], [5.66, -6.66, 9.62], [5.69, -2.25, 9.87], [8.64, -6.58, 9.73], [7.01, -4.38, 9.52], [11.73, -6.63, 9.79], [11.6, -2.39, 9.72], [14.57, -6.66, 9.72], [14.65, -2.4, 9.79], [8.65, -2.4, 9.68], [3.95, -0.16, 9.57], [1.34, -0.25, 9.61], [4.45, -4.44, 9.64], [2.8, -4.39, 11.53]], "top_of_the_easiest_route_A": [[3.82, -7.45, 23.64], [3.66, -2.78, 23.63], [6.61, -6.88, 23.72], [6.68, -3.21, 23.64], [9.74, -7.26, 23.38], [9.58, -2.79, 23.76], [12.68, -7.21, 23.81], [12.56, -3.02, 23.34], [0.52, -7.18, 23.4], [0.78, -3.08, 23.68], [0.29, -2.57, 21.15], [5.18, -2.75, 21.06], [10.23, -2.83, 21.06], [2.67, -6.99, 21.08], [7.71, -7.05, 21.05], [12.63, -6.87, 21.21], [1.59, -2.43, 22.08], [6.38, -2.33, 22.07], [11.56, -2.48, 21.91], [3.97, -6.7, 22.0], [8.97, -6.5, 21.9], [13.91, -6.81, 22.22], [4.13, -3.53, 22.04], [9.16, -3.43, 22.13], [14.15, -3.05, 22.34], [6.81, -7.83, 22.19], [11.47, -7.27, 22.32], [1.57, -7.72, 22.04], [2.06, -0.82, 23.58], [2.19, -5.2, 23.88], [5.43, -0.89, 23.56], [4.87, -5.05, 23.5], [8.08, -0.75, 23.67], [8.36, -5.07, 23.51], [11.22, -0.86, 23.61], [11.17, -5.09, 23.8], [14.09, -0.95, 23.8], [14.11, -5.05, 23.71], [4.28, -4.56, 1.31], [4.17, -0.38, 1.16], [7.15, -4.59, 1.16], [7.13, -0.37, 1.26], [10.07, -4.57, 1.25], [10.15, -0.38, 1.2], [13.17, -4.61, 1.29], [13.05, -0.32, 1.28], [1.09, -4.54, 1.32], [1.27, -0.37, 1.26], [4.19, -2.49, 3.32], [4.16, -6.69, 3.3], [7.12, -2.47, 3.32], [7.17, -6.72, 3.3], [10.15, -2.49, 3.28], [10.1, -6.69, 3.31], [13.11, -2.47, 3.32], [13.12, -6.7, 3.3], [1.18, -2.47, 3.32], [1.22, -6.7, 3.32], [4.21, -0.38, 5.46], [4.14, -4.6, 5.36], [7.1, -0.38, 5.46], [7.21, -4.6, 5.4], [10.14, -0.36, 5.44], [10.11, -4.58, 5.38], [13.1, -0.36, 5.35], [13.11, -4.58, 5.45], [1.18, -0.37, 5.4], [1.21, -4.59, 5.42], [4.14, -6.74, 7.55], [4.2, -2.5, 7.57], [7.18, -6.73, 7.55], [7.16, -2.43, 7.56], [10.15, -6.68, 7.54], [10.15, -2.44, 7.51], [13.09, -6.65, 7.5], [13.12, -2.5, 7.54], [1.22, -6.68, 7.56], [1.22, -2.5, 7.56], [4.4, -6.48, 11.94], [4.14, -2.76, 11.74], [7.23, -5.91, 11.56], [10.19, -1.77, 11.51], [10.17, -4.57, 9.69], [10.19, -0.24, 9.41], [13.06, -4.54, 9.44], [13.13, -0.38, 9.66], [1.22, -4.69, 9.53], [7.36, -0.28, 9.76], [1.42, -3.76, 12.88], [7.56, -4.3, 12.69], [12.61, -4.5, 12.66], [4.36, -7.98, 12.94], [9.94, -8.73, 12.62], [0.49, -0.42, 12.79], [3.07, -1.81, 12.95], [7.84, -1.72, 13.26], [13.14, -1.8, 13.13], [5.91, -5.99, 12.93], [10.41, -5.96, 13.13], [0.02, -6.05, 12.93], [3.7, -0.63, 13.9], [8.86, -0.65, 13.85], [14.12, -0.75, 13.82], [6.54, -4.81, 13.86], [11.41, -4.9, 13.76], [0.86, -4.93, 13.85], [-0.08, -4.12, 14.88], [5.44, -3.74, 14.34], [10.65, -3.56, 14.28], [2.56, -8.33, 14.78], [8.1, -7.76, 14.36], [13.24, -7.9, 14.31], [4.77, -1.31, 14.92], [9.76, -1.23, 15.07], [-0.12, -1.42, 15.13], [7.36, -5.37, 15.12], [12.2, -5.55, 15.01], [2.0, -5.74, 14.7], [0.23, -2.82, 15.81], [5.3, -2.68, 15.59], [10.36, -2.64, 15.59], [2.58, -6.96, 15.63], [7.83, -6.83, 15.66], [12.8, -6.94, 15.55], [1.79, -2.77, 16.2], [6.75, -2.53, 16.27], [11.75, -2.42, 16.38], [4.1, -6.67, 16.14], [9.19, -6.68, 16.49], [14.12, -6.58, 16.39], [4.28, -3.24, 16.71], [9.27, -3.3, 16.6], [14.26, -2.99, 17.14], [6.62, -7.4, 16.57], [11.7, -7.6, 16.54], [1.67, -7.22, 16.93], [2.83, -3.02, 17.41], [7.85, -3.04, 17.35], [12.72, -2.87, 17.59], [5.19, -7.11, 17.26], [10.37, -7.29, 17.41], [0.2, -7.04, 17.57], [2.35, -4.33, 18.24], [7.4, -4.42, 18.08], [12.29, -4.32, 18.11], [4.77, -8.48, 18.02], [9.91, -8.69, 18.06], [14.57, -8.43, 18.19], [2.85, -1.76, 18.42], [7.95, -1.9, 18.49], [12.69, -1.78, 18.78], [5.29, -5.92, 18.34], [10.62, -6.25, 18.61], [0.26, -5.91, 18.71], [3.81, -0.68, 19.16], [8.9, -0.81, 19.2], [13.68, -0.65, 19.36], [6.32, -4.97, 19.16], [11.39, -4.99, 19.26], [1.31, -4.86, 19.36], [0.44, -3.66, 19.98], [5.56, -3.71, 19.82], [10.38, -3.89, 19.84], [2.93, -7.93, 19.8], [8.03, -8.04, 19.81], [12.74, -7.98, 20.06], [4.62, -1.4, 20.36], [9.73, -1.45, 20.4], [-0.24, -1.21, 20.49], [6.98, -5.79, 20.36], [12.32, -5.47, 20.5], [2.11, -5.57, 20.55], [13.4, -5.91, 11.71], [10.14, -6.98, 11.74], [0.89, -7.32, 11.75], [12.97, -2.83, 11.75], [7.5, -2.68, 11.82], [1.39, -2.13, 11.92], [2.66, -6.62, 1.05], [2.7, -2.5, 1.18], [5.65, -6.71, 1.18], [5.67, -2.48, 1.14], [8.67, -6.72, 1.11], [8.61, -2.47, 1.18], [11.57, -6.67, 1.19], [11.67, -2.52, 1.12], [14.67, -6.73, 1.2], [14.56, -2.42, 1.15], [2.67, -4.58, 3.32], [2.71, -0.38, 3.32], [5.7, -4.61, 3.33], [5.64, -0.37, 3.33], [8.62, -4.58, 3.29], [8.64, -0.38, 3.33], [11.62, -4.6, 3.32], [11.59, -0.37, 3.3], [14.6, -4.59, 3.37], [14.62, -0.37, 3.3], [2.69, -2.47, 5.48], [2.68, -6.72, 5.43], [5.66, -2.52, 5.49], [5.66, -6.7, 5.46], [8.64, -2.46, 5.42], [8.64, -6.7, 5.43], [11.62, -2.48, 5.41], [11.61, -6.68, 5.4], [14.61, -2.46, 5.45], [14.61, -6.7, 5.44], [2.62, -0.34, 7.56], [2.79, -4.6, 7.58], [5.57, -0.4, 7.77], [5.67, -4.65, 7.46], [8.62, -0.35, 7.53], [8.62, -4.57, 7.58], [11.7, -0.36, 7.49], [11.56, -4.57, 7.5], [14.59, -0.36, 7.51], [14.66, -4.57, 7.54], [2.75, -7.05, 9.86], [3.35, -1.38, 9.72], [5.63, -6.7, 9.64], [5.81, -2.33, 9.97], [8.66, -6.6, 9.74], [6.95, -4.45, 9.54], [11.73, -6.67, 9.79], [11.65, -2.42, 9.72], [14.59, -6.7, 9.67], [14.68, -2.56, 9.83], [8.71, -2.44, 9.69], [1.03, -0.5, 9.62], [2.69, -4.76, 11.44], [4.3, -4.49, 9.69], [5.12, -0.26, 11.11]]}, "notes_on_the_results": {"doubts": ["For Cu in place of Ru, with one Ru vacancy, at the interface: its route along [1-10] passes a form with an atom on another element's site, and such routes weren't sought systematically.", "For Cu in place of Ru, with one Ru vacancy, at the interface: in r²SCAN, the cell without the defect is magnetic, which may be an artefact.", "For Cu in place of Ru, with one Ru vacancy, at the interface: the final single point at its lowest form is magnetic, which lowers it by 0.09 eV in r²SCAN, and it wasn't relaxed in that state.", "For Cu in place of Ru, with one Ru vacancy, at the interface: the final single point at its highest point along [1-10] is magnetic, which lowers it by 0.07 eV in r²SCAN, and it wasn't relaxed in that state.", "The migration barrier in the easiest direction may be too high, as a route that might be lower wasn't finished."]}, "run_times": ["search for forms and paths on the learned potential PET-MAD (233 atoms): 17,147 s on 16 vCPUs (AMD EPYC).", "r²SCAN relaxations of forms, paths and saddles in the DFT code, 13 runs (233 atoms): 20 to 230 s each on one H100.", "force constants on the learned potential PET-MAD, from which DFT's optimiser starts, 10 runs (233 atoms): 77 to 388 s each on 8 vCPUs (AMD EPYC, Intel Xeon).", "search for forms and paths on the learned potential PET-MAD, 13 runs (127 to 233 atoms): 4 to 2,716 s each on 8 vCPUs (AMD EPYC, Intel Xeon).", "r²SCAN single point, with a search for lower electronic states, in the DFT code, 17 runs (127 to 432 atoms): 37 to 190 s each on one H100.", "PBEsol stresses of the perfect crystal, for its lattice, in the DFT code (2 atoms): 5 s on 16 vCPUs (AMD EPYC).", "PBEsol single point, with a search for lower electronic states, in the DFT code, 7 runs (127 to 234 atoms): 24 to 39 s each on one H100.", "RPBE stresses of the perfect crystal, for its lattice, in the DFT code (2 atoms): 5 s on 16 vCPUs (AMD EPYC).", "RPBE single point, with a search for lower electronic states, in the DFT code, 7 runs (127 to 234 atoms): 23 to 58 s each on one H100.", "r²SCAN relaxations of forms, paths and saddles in the DFT code, 10 runs (127 atoms): 321 to 802 s each on 8 vCPUs (AMD EPYC 9755).", "r²SCAN single point, with a search for lower electronic states, in the DFT code (128 atoms): 397 s on 16 vCPUs (AMD EPYC).", "PBEsol single point, with a search for lower electronic states, in the DFT code (128 atoms): 121 s on 16 vCPUs (AMD EPYC).", "RPBE single point, with a search for lower electronic states, in the DFT code (128 atoms): 146 s on 16 vCPUs (AMD EPYC).", "r²SCAN relaxation (127 atoms): 112 s on 8 vCPUs (AMD EPYC).", "r²SCAN single point, with a search for lower electronic states, in the DFT code (128 atoms): 28 s on one H200.", "r²SCAN relaxation (431 atoms): 20 s on one H100."]}